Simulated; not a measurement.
{"formula": "Hf3Sn2S8", "space_group": "C2/m", "property": "Bader charges", "method": {"name": "r²SCAN, with Bader's analysis of the density", "program": "our DFT code", "known_error": "In our tests on over 100 crystals, our DFT code's and VASP's mean charges of an element differed by 0.01 e in the median, and by about 0.3 e at most, in perchlorates, where our DFT code's match a calculation with all the electrons."}, "notes": ["Sites are numbered by element in the order of the structure's list, and are given only where an element's atoms differ by 0.05 e or more.", "A Bader charge is not an oxidation state: in a salt it's usually smaller, and in an alloy it also counts how the atoms share the space.", "Our own script averages the atoms' charges, and gives any maximum of the density on a bond between two like atoms of a non-metal or metalloid to those atoms.", "The values leave out spin–orbit coupling."], "values": {"mean_charges_e": {"Hf": 2.25, "Sn": 1.19, "S": -1.14}, "charges_of_unlike_sites_e": {"S1": -1.18, "S2": -1.12, "S3": -1.13}, "mean_basin_volumes_Å3": {"Hf": 12.3, "Sn": 25.4, "S": 29.5}}, "structure": {"cell": {"a": 14.277, "b": 7.403, "c": 6.442, "beta": 108.07}, "sites": [["Hf", "2a", 0, 0, 0], ["Hf", "4h", 0, 0.2565, 0.5], ["Sn", "4i", 0.2902, 0, 0.8552], ["S", "4i", 0.1021, 0, 0.3994], ["S", "4i", 0.3886, 0, 0.5552], ["S", "8j", 0.1069, 0.2353, 0.8976]], "relaxed_in": "r²SCAN", "starting_structure": "a calculated one from the Alexandria database"}, "ground_state": {"method": "r²SCAN", "program": "our DFT code", "energy_above_hull_meV_per_atom": 64, "magnetic_order": "none"}, "notes_on_the_results": {"notes": ["The remaining notes are on the crystal's structure and ground state.", "At its size, the gap in r²SCAN is typically 20 to 40% too narrow, by our tests, and can be under half the real one."]}, "run_times": {"this_property": ["Our DFT code, r²SCAN single point with Bader charges (13 atoms, 135 k-points): 40 s on 4 vCPUs (AMD EPYC)."]}}